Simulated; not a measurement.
{"formula": "Rb4Ca3F10", "space_group": "I4/mmm", "property": "band gap", "method": {"name": "HSE06, without phonons or spin–orbit coupling, but for the values that name the coupling", "program": "dft"}, "notes": ["Coordinates of k are in the reciprocal axes of the conventional cell."], "values": {"band_gap_eV": 8.26, "gap_type": "indirect", "valence_top_at": "zone-boundary point k = (0.5, 0.5, 0)", "conduction_bottom_at": "Γ", "least_direct_gap_eV": 8.33, "least_direct_gap_at": "Γ", "band_gap_with_spin_orbit_eV": 8.26}, "structure": {"cell": {"a": 4.441, "c": 31.756}, "sites": [["Rb", "4e", 0, 0, 0.2961], ["Rb", "4e", 0, 0, 0.4306], ["Ca", "2a", 0, 0, 0], ["Ca", "4e", 0, 0, 0.1406], ["F", "4c", 0, 0.5, 0], ["F", "4e", 0, 0, 0.0701], ["F", "4e", 0, 0, 0.2106], ["F", "8g", 0, 0.5, 0.1394]], "relaxed_in": "r²SCAN", "starting_structure": "a calculated one from the Alexandria database"}, "ground_state": {"method": "r²SCAN", "program": "dft", "energy_above_hull_meV_per_atom": 3, "band_gap_eV": 7.0, "magnetic_order": "none"}, "notes_on_the_results": {"notes": ["Spin–orbit coupling doesn't change the gap in r²SCAN on this structure, and so is taken not to change HSE06's."], "on_the_method": {"known_error": "In our tests on 19 halides to which it gave over 6 eV, HSE06 was 2 eV narrower than the measured gap on average."}}, "run_times": {"this_property": ["HSE06 single point with band energies (17 atoms, 25 k-points, bands at 4 k-points): 10 s on 16 vCPUs (AMD EPYC).", "r²SCAN+SOC single point with band energies (17 atoms, 25 k-points, with a search for the band edges over many further k-points): 6 s on 16 vCPUs (AMD EPYC).", "Together these used 4.3 vCPU-minutes.", "Of these, the runs added for a study of the band edges with spin–orbit coupling (methods run: r²SCAN+SOC) used 96 vCPU-seconds.", "A calculation may also rest on runs that weren't added for it."]}}